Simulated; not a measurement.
{"film": "amorphous InGaZnO₄ of low density (5.53 g/cm³)", "defect": "one added H", "method": "Plane-wave PAW DFT in VASP 6.6.1, with the potentials In_d, Ga_d_GW, Zn, O and H, at 450 eV, in a periodic amorphous cell of about 72 metal atoms, made self-consistent at the one k-point (¼, ¼, ¼). Each run begins with a rough one in PBEsol, which in a charged cell gives a BRMIX warning, as it starts from neutral atoms. Every run is a single point at a structure that r²SCAN relaxed in our DFT code, in a cell that a learned potential had quenched. A defect's structure is a minimum from a search about one site. It needn't be the lowest there, nor its charge the stable one. The cell has one defect for about 100 O, and a uniform background cancels any charge. Its O are matched to the perfect film's by the least movement, which also names any vacant site, and a distance from the defect is from the nearest of that site and its H. r²SCAN and LAK are meta-GGAs, and HSE06 is a screened hybrid. A shift is a core electron's binding energy, as XPS sees it, less its element's mean in the perfect cell. An initial-state shift has no hole, and is that of the depth of r²SCAN's 1s level, for the metals too. A shift with the hole comes from the cost in total energy of taking an electron from one atom's O 1s, In 3d, Ga 2p or Zn 2p shell and out of the cell, while the valence electrons relax, without spin, and the atoms and the other core electrons are held. That cost less the 1s level's depth is set against its mean over eight O, or two atoms of that metal, drawn at random from the perfect cell, and the difference is added to the initial-state shift. A defect's cell is aligned with the perfect one on the levels of the half of the atoms that lie furthest from the defect. The atoms described are any hydroxyl's O, the nearest metal to any H on metal and, where electrons are trapped, the nearby metal or pair of metals whose spheres gain most s electrons in r²SCAN. Beside an H, those must also match the metals that hold the electrons in our DFT code. If that leaves no O or no metal, the most changed one is added, which is that within 4 Å whose 1s level the defect moves most, up or down. In, Ga and Zn count as bonded to O within 2.65, 2.35 and 2.5 Å, and to H within 2.45, 2.2 and 2.25, and H to O within 1.3.", "film's_making": "The film is modelled by 8 cubic, periodic and stoichiometric cells of 168 atoms, with no surface and no hydrogen of their own. A learned potential cooled each from a melt, at 10 K/ps from 1,900 to 700 K, in a swollen box that it then released, which left it less dense, with wider voids. r²SCAN relaxed the cells to zero pressure, though a cube keeps a shear stress of about 1 GPa, and aged them: it put a vacancy (neutral, and +2) or a proton at each O, or a hydride beside each metal atom, relaxed, undid that and relaxed again, and kept any form that was over 0.04 eV lower with no O–O or metal–metal bond. A wider search can still find lower ones. A sputtered or ALD film isn't made so, and its structure may differ.", "known_errors": "An initial-state shift can have the wrong sign beside a defect: in our first 450 or so defects, r²SCAN's hole added 0.4 to 1.0 eV at a hydroxyl, and took 0.3 to 1.0 eV from a metal with trapped electrons, 0.2 ± 0.1 from a hydride's metal and 0.1 ± 0.2 from an O beside a vacancy. Beside a charged defect that was alone, with no free carriers, the shifts would be roughly 0.2 eV higher for each positive charge and lower for each negative one, which can be 100% of them, and that isn't added. The few drawn atoms leave the zero of the shifts with a hole unsure by about 0.04 eV, or 8% of a shift of 0.5 eV. In five defects' cells, a cutoff of 600 eV or four k-points moved r²SCAN's shifts by at most 0.01 eV, or 2% of their mean size. Between gases, such shifts were within about 5% of those of PySCF with all electrons, though each metal had only two or three gases. No larger cell was tried, and no second code has repeated a film.", "lab_check": "Against hydroxyls' measured O 1s shifts in eight crystalline hydroxides and oxyhydroxides, r²SCAN's were 14% (0.16 eV) off on average, mostly too small, which passes our bar of 25%. LAK's and HSE06's were 12% off. In amorphous InGaZnO₄, ZnGa₂O₄ and ZnAl₂O₄, seven separations of O 1s from a metal's line, less the same in that metal's own oxide, were 92% (0.23 eV) off in r²SCAN, which misses that bar, though the sources themselves scatter by 0.1 to 0.3 eV. The shifts of metal–metal bonds in GaSe and InSe had the right sign and were 33% too small, but are too few for a test. No shift at a vacancy or a hydride was checked.", "series": "XPS shifts: added H atoms in amorphous InGaZnO₄ of low density (5.53 g/cm³)", "cell": {"name": "cell 7, site 120", "atoms_with_no_defect": "In24 Ga24 Zn24 O96", "side_Å": 13.14, "film's_density_g/cm³": 5.53}, "charge": "−1", "hydrogen_is": "a hydroxyl", "atoms_within_4_Å_of_the_defect_or_described_below,_by_their_numbers_in_this_cell,_xyz_in_Å": "H 168: 0.00 0.00 0.00; O 131: -0.77 0.32 0.50; O 98: 2.16 0.45 -0.39; In 5: 0.09 0.26 2.51; O 91: 1.25 -1.31 1.87; O 95: -0.80 0.69 -2.43; In 17: -1.76 1.79 -0.97; Ga 47: 2.02 -0.20 -2.12; In 0: 1.83 2.37 0.31; O 77: 0.78 -1.56 -2.46; Ga 37: -1.05 -1.12 -2.60; O 106: -0.12 3.10 -0.16; Zn 55: 2.96 -0.93 0.79; O 119: 1.56 1.66 2.29; Ga 28: 0.80 -2.95 1.06; O 80: 2.11 -2.49 -0.29; O 90: -1.96 -2.23 -1.39; O 93: -1.06 -2.91 1.40; Ga 43: -3.12 -1.43 -0.20; O 120: -3.41 0.22 -1.00; O 127: -3.25 -1.24 1.61; In 21: -1.20 3.20 1.83; Ga 46: 1.14 -3.29 -1.75; O 141: -2.89 2.66 0.53; Zn 60: -2.38 1.57 3.63", "about_this_form": ["In r²SCAN this form's highest filled level lies over the conduction edge or within 0.3 eV of it, so in a larger cell the band may take its electrons.", "Its H is bonded as at charge +1, and metals nearby trap the two further electrons. Except in Ga-rich films with no In, such forms nearly always lie over their site's form at +1 in HSE06, even with the Fermi level at the conduction edge."], "atoms": [{"line": "O 1s of atom 131", "is": "a hydroxyl's O", "neighbours_(and_how_many_O_each_metal_has)": "In at 2.19 Å (5 O), In at 2.30 Å (6 O); H at 0.970 Å", "from_the_defect_Å": 0.97, "in_the_perfect_film": "Zn at 1.96 Å (4 O), In at 2.01 Å (5 O), In at 2.07 Å (5 O)", "moved_from_there_Å": 3.06, "initial-state_shift_in_r²SCAN_eV": -0.03, "of_which_the_change_from_the_perfect_film_eV": 0.55, "shift_with_the_hole_eV": {"r²SCAN": 0.54, "LAK": 0.71, "HSE06": 0.49}}, {"line": "In 3d of atom 21", "is": "a metal with a share of the trapped electrons", "neighbours": "O at 2.20, 2.24, 2.26 and 2.34 Å; nearest metal Zn at 2.70 Å", "from_the_defect_Å": 3.88, "in_the_perfect_film": "O at 2.01, 2.12, 2.13, 2.14 and 2.21 Å; nearest metal Ga at 3.01 Å", "moved_from_there_Å": 0.4, "s_electrons_gained_in_r²SCAN": 0.18, "initial-state_shift_in_r²SCAN_eV": 0.08, "of_which_the_change_from_the_perfect_film_eV": 0.2, "shift_with_the_hole_eV": {"r²SCAN": -0.6, "LAK": -0.59, "HSE06": -0.7}}, {"line": "Zn 2p of atom 60", "is": "a metal with a share of the trapped electrons", "neighbours": "O at 1.92, 1.97 and 2.01 Å; nearest metal In at 2.70 Å", "from_the_defect_Å": 4.62, "in_the_perfect_film": "O at 1.94, 1.96, 1.97 and 2.02 Å; nearest metal In at 3.08 Å", "moved_from_there_Å": 0.19, "s_electrons_gained_in_r²SCAN": 0.04, "initial-state_shift_in_r²SCAN_eV": 0.3, "of_which_the_change_from_the_perfect_film_eV": 0.64, "shift_with_the_hole_eV": {"r²SCAN": -0.39, "LAK": -0.47, "HSE06": -0.47}}], "other_atoms_within_4_Å": {"columns": "the atom (and its neighbours), its distance from the defect in Å, its initial-state shift in r²SCAN, and the change in that from the perfect film, in eV", "rows": ["O 98 (InGaZn) 2.24 0.03 0.24", "In 5 (5 O) 2.52 -0.07 0.20", "O 91 (In2GaZn) 2.61 -0.41 0.00", "O 95 (InGaZn) 2.65 -0.19 -0.16", "In 17 (6 O, was 5 O) 2.69 -0.46 -0.57", "Ga 47 (4 O) 2.94 0.25 0.12", "In 0 (5 O) 3.01 0.01 0.00", "O 77 (Ga3) 3.02 0.35 0.18", "Ga 37 (4 O, was 5 O) 3.02 -0.25 -0.29", "O 106 (In3Zn) 3.11 0.11 -0.36", "Zn 55 (5 O) 3.20 -0.10 0.13", "O 119 (In2Ga) 3.23 -0.07 0.25", "Ga 28 (5 O) 3.24 -0.33 0.13", "O 80 (Ga3Zn) 3.28 -0.59 0.05", "O 90 (InGa2, was InGa3) 3.28 -0.07 -0.21", "O 93 (Ga2Zn) 3.40 -0.16 0.44", "Ga 43 (4 O) 3.44 0.01 -0.23", "O 120 (In3Ga, was In2Ga2) 3.56 0.05 -0.43", "O 127 (InGaZn) 3.84 -0.20 -0.09", "Ga 46 (5 O) 3.90 0.00 0.10", "O 141 (In3) 3.96 -0.87 -0.61"]}, "initial-state_shifts_in_r²SCAN_of_the_cell's_95_O_other_than_a_hydroxyl's": {"mean_change_from_the_perfect_film_of_the_12_within_4_Å_eV": -0.06, "greatest_eV": {"here": 0.65, "at_the_same_sites_in_the_perfect_film": 0.65}, "number_over_+0.8_eV": {"here": 0, "at_the_same_sites_in_the_perfect_film": 0}}, "rough_addition_to_the_shifts_beside_the_defect_if_it_were_alone,_with_no_background_or_free_carriers,_as_a_point_charge_in_the_film's_calculated_static_permittivity_eV": -0.24, "mean_seconds_for_one_hole_on_16_vCPUs,_with_the_last_two_starting_from_r²SCAN's_orbitals": {"the start in PBEsol": 259, "r²SCAN": 487, "LAK": 531, "HSE06": 2484}, "run_times": ["r²SCAN ground state, with core levels and field gradients, in VASP, 2 runs (168 to 169 atoms): 681 to 718 s each on 16 vCPUs (AMD EPYC, Intel Xeon).", "single points with a core hole in r²SCAN, then LAK, then HSE06, in VASP, 3 runs (169 atoms): 3,072 to 4,198 s each on 16 vCPUs (AMD EPYC, Intel Xeon).", "LAK ground state, with core levels and field gradients, in VASP (169 atoms): 709 s on 16 vCPUs (Intel Xeon).", "HSE06 ground state, with core levels and field gradients, in VASP (169 atoms): 3,483 s on 16 vCPUs (AMD EPYC)."]}